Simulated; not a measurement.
{"material": "amorphous W₆₂Zr₂₁N₁₇", "nominal_atomic_percent": {"N": 17.0, "W": 62.0, "Zr": 21.0}, "how_its_cells_were_made": "The learned potential PET-MAD-S 1.6 cooled 6 melts of about 100 atoms (starting temperature 4400 to 4500 K) at 97 to 300 K/ps, with its pressure corrected to DFT's, to 45% of their starting temperature, and then to 300 K in a few ps. VASP, in r²SCAN at one k-point, without spin, then relaxed each glass's atoms and volume at 0 K. Springs keep nitrogen atoms from pairing while a cell is hot, so a real melt might lose that nitrogen as gas. So fast a quench leaves more disorder than a real glass has, and the composition may really crystallise or unmix.", "cell": "Number 6 of 6. One cell's values scatter about the glass's.", "atoms_in_the_cell": {"N": 16, "W": 61, "Zr": 21}, "structure": {"method": "A learned potential's quench, relaxed in r²SCAN by VASP.", "cubic_cell_side_angstrom": 11.648, "positions_angstrom": {"N": [[11.63, 11.51, 7.99], [2.82, 7.53, 6.15], [4.65, 5.92, 4.6], [10.57, 8.02, 8.22], [3.54, 9.02, 3.61], [1.07, 7.26, 9.83], [9.22, 4.51, 2.82], [0.81, 9.0, 2.97], [6.93, 8.01, 1.11], [2.58, 5.8, 2.69], [6.98, 7.56, 4.19], [2.88, 0.5, 2.9], [10.57, 6.87, 1.65], [9.29, 9.49, 1.09], [9.49, 8.99, 5.19], [7.95, 5.23, 0.19]], "W": [[8.93, 3.6, 4.88], [6.8, 5.68, 4.82], [7.5, 10.39, 8.39], [8.15, 1.31, 3.17], [0.96, 7.0, 2.67], [6.4, 2.92, 4.17], [0.95, 1.16, 3.32], [10.78, 7.35, 5.39], [8.84, 1.57, 0.42], [6.2, 1.19, 8.33], [10.39, 0.88, 4.78], [8.63, 7.99, 8.8], [4.73, 10.97, 0.5], [11.08, 9.92, 4.26], [6.86, 0.19, 10.82], [2.9, 1.57, 1.14], [8.77, 0.95, 9.12], [6.84, 3.55, 6.94], [0.5, 6.67, 0.08], [5.65, 8.38, 8.29], [1.84, 8.69, 4.78], [11.38, 8.85, 9.92], [3.85, 2.2, 3.56], [11.04, 4.94, 6.42], [7.74, 8.23, 6.08], [1.09, 4.03, 11.31], [5.03, 1.61, 5.99], [10.74, 5.53, 3.61], [5.06, 6.16, 10.0], [0.22, 1.74, 0.63], [4.5, 4.26, 5.88], [4.74, 10.61, 9.36], [7.79, 5.79, 9.69], [9.09, 10.22, 10.71], [1.59, 10.52, 8.71], [3.34, 9.36, 7.19], [11.16, 0.13, 10.06], [2.01, 2.1, 9.67], [10.65, 2.72, 10.08], [8.73, 5.76, 6.82], [8.19, 10.62, 4.73], [6.26, 6.02, 7.47], [10.32, 2.72, 2.58], [9.0, 3.57, 8.25], [3.74, 6.44, 7.61], [1.44, 4.07, 2.24], [6.01, 0.13, 3.81], [8.06, 1.19, 6.21], [1.01, 10.94, 6.08], [6.25, 6.16, 0.62], [2.14, 11.48, 11.0], [0.28, 3.31, 4.59], [3.2, 6.38, 0.82], [4.44, 3.57, 8.47], [2.43, 5.75, 9.79], [3.43, 0.56, 7.82], [4.48, 1.49, 10.44], [6.38, 8.92, 10.81], [5.85, 10.59, 6.43], [7.49, 3.91, 2.0], [5.86, 1.74, 1.46]], "Zr": [[11.4, 9.14, 1.08], [4.62, 4.86, 2.79], [4.09, 3.92, 11.55], [2.26, 5.73, 4.9], [2.38, 10.26, 2.11], [2.24, 2.17, 6.0], [8.97, 7.47, 0.1], [7.08, 3.29, 10.61], [1.61, 4.18, 7.81], [3.49, 11.11, 4.74], [8.75, 8.12, 3.15], [1.04, 7.59, 7.57], [10.78, 5.91, 9.24], [10.03, 4.67, 0.62], [11.1, 1.8, 7.35], [4.85, 8.01, 5.12], [2.93, 8.56, 10.59], [10.13, 11.41, 2.0], [4.95, 8.56, 2.02], [7.36, 10.41, 1.6], [10.17, 10.1, 7.27]]}}, "density": {"method": "The volume that VASP's r²SCAN gave after the learned potential's quench.", "known_error": "Against 31 measured amorphous metals it was 3% high on average, and its root-mean-square error in a change was 9%.", "g_per_cm3": 14.0}, "resistivity": {"method": "Calculated by the Kubo–Greenwood formula, in r²SCAN without spin, by our plane-wave PAW DFT code, at 500 eV on a shifted 3×3×3 mesh. The formula's delta function is broadened to a half-width of 0.1 eV at 1/e of its height. The conductivity is averaged over the axes. The structure is VASP's relaxed one, with no thermal motion, so the temperature enters only by the Fermi function. Spin–orbit coupling, localisation beyond the cell, and a real sample's impurities, voids and surfaces are left out.", "known_error": "It narrowly missed our bar on 93 measured amorphous metals with under 40% of Mn, Fe and Co. It was about 10% low on average, and the root-mean-square error of the logarithm was 26% (32% among films), against 53% for one constant. By a split made afterwards, the 71 that are based on transition metals give 21% against 28%, with 83% of clearly different pairs in the right order, where our bar is 85%. All ten that measure over 300 µΩ cm came out at 0.4 to 0.7 of that. Only one of the 93 held nitrogen, and none was a boride or phosphide of an early transition metal.", "cautions": ["Some of these results are doubtful; see the notes after them."], "at_300_k_microohm_cm": 190.0, "at_other_broadenings_microohm_cm": {"0.05 eV": 195.0, "0.2 eV": 180.0, "0.4 eV": 167.0}, "notes_on_the_results": {"cautions": ["In this cell, the program found no broadening at which the conductivity is level at 300 K.", "Among the checked alloys that were calculated at 100 to 200 µΩ cm, one constant did as well as this method (22%), so a small difference from another such alloy may not be real."]}}, "density_of_states": {"method": "Our sums over the same levels, in r²SCAN without spin, by our plane-wave PAW DFT code, each broadened by exp(−x²/s²) with s = 0.15 eV, and counting both spins.", "known_error": "It wasn't checked against measurements. A measured Sommerfeld coefficient is larger than the bare one, by the electrons' coupling to vibrations and spins.", "at_the_fermi_level_per_ev_and_atom": 0.59}, "run_times": ["r²SCAN ground state and Kubo–Greenwood sums in our DFT code (98 atoms): 291 s on 16 vCPUs (AMD EPYC)."]}